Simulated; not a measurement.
{"formula": "K3V5O14", "space_group": "P31m", "property": "Seebeck coefficient against doping and temperature", "of": {"carriers": "electrons"}, "method": {"name": "Boltzmann equation at a constant relaxation time, on HSE06's bands with spin–orbit coupling, as our own script fitted them to its levels and r²SCAN's", "program": "The DFT code and BoltzTraP2 26.3.1", "known_error": "In our only tests with gaps over 1 eV in r²SCAN, on three oxides and TiCoSb, whose gaps reach 2.2 eV, it fell short of all 14 measured coefficients, typically by a third."}, "notes": ["BoltzTraP2 interpolated the bands from 133 k-points that symmetry leaves distinct, and misses further points near the edges by about 2 meV.", "Each mass is that of one parabolic band with as many electrons and the same conductivity or Seebeck coefficient.", "While one sign of carrier conducts, the coefficient depends on how the relaxation time changes with energy, and not on its length. The second set of values has scattering in proportion to the density of states, which in doped crystals missed measurements by more, nearly always falling short, and sometimes had the wrong sign.", "The highest power factor is sought among the dopings of 10¹⁷ to 10²¹ per cm³ that give the coefficient the carriers' own sign, and leave the Fermi level within 0.5 eV of the gap.", "Doping only moves the Fermi level in the static crystal's bands, which is crude at 10²¹ per cm³. Phonon drag and polarons are left out, and whether the crystal can be so doped or so heated isn't calculated.", "The remaining notes are on the crystal's structure and ground state.", "In our tests on thirteen oxides of pentavalent V, the gap in r²SCAN was from 13% narrower than the measured one to 30% wider, and more often wider."], "caution": "Some of these results are doubtful; see the notes after them.", "values": {"net_doping_per_cm3": [1e+18, 1e+19, 1e+20, 1e+21], "seebeck_coefficient_microvolt_per_K": {"300 K": [-680, -482, -287, -108], "600 K": [-749, -551, -353, -158], "900 K": [-776, -578, -380, -180]}, "seebeck_coefficient_with_scattering_by_density_of_states_microvolt_per_K": {"300 K": [-611, -414, -227, -82], "600 K": [-707, -509, -313, -126], "900 K": [-746, -548, -349, -153]}, "seebeck_coefficient_by_axis_microvolt_per_K": {"a": {"300 K": [-680, -482, -288, -108], "600 K": [-750, -551, -353, -158], "900 K": [-777, -578, -380, -180]}, "c": {"300 K": [-604, -406, -211, -35], "600 K": [-676, -478, -280, -88], "900 K": [-716, -518, -319, -122]}}, "conductivity_over_relaxation_time_1e18_per_ohm_m_s": {"300 K": [0.016, 0.16, 1.5, 14], "600 K": [0.013, 0.13, 1.3, 12], "900 K": [0.011, 0.11, 1.0, 9.5]}, "conductivity_over_relaxation_time_by_axis_1e18_per_ohm_m_s": {"a": {"300 K": [0.023, 0.23, 2.3, 21], "600 K": [0.019, 0.19, 1.9, 18], "900 K": [0.016, 0.16, 1.6, 14]}, "c": {"300 K": [0.00042, 0.0041, 0.037, 0.17], "600 K": [0.00019, 0.0019, 0.018, 0.11], "900 K": [0.00011, 0.0011, 0.011, 0.079]}}, "fermi_level_above_the_conduction_band_bottom_eV": {"300 K": [-0.14, -0.08, -0.01, 0.08], "600 K": [-0.33, -0.21, -0.09, 0.05], "900 K": [-0.55, -0.37, -0.19, 0.01]}, "conductivity_mass_in_electron_masses": {"300 K": [1.8, 1.8, 1.8, 2.0], "600 K": [2.2, 2.2, 2.2, 2.4], "900 K": [2.7, 2.7, 2.7, 3.0]}, "seebeck_mass_in_electron_masses": {"300 K": [4.2, 4.2, 4.3, 3.9], "600 K": [3.6, 3.6, 3.6, 3.3], "900 K": [3.0, 3.0, 3.0, 2.7]}, "highest_power_factor_over_relaxation_time_1e10_W_per_m_K2_s": {"300 K": 19, "600 K": 30, "900 K": 31}, "doping_at_that_power_factor_per_cm3": {"300 K": 5e+20, "600 K": 8e+20, "900 K": 9e+20}, "seebeck_coefficient_at_that_power_factor_microvolt_per_K": {"300 K": -159, "600 K": -180, "900 K": -193}, "gap_of_these_bands_eV": 3.52}, "structure": {"cell": {"a": 8.645, "c": 5.063}, "sites": [["K", "3c", 0.3909, 0, 0], ["V", "2b", "1/3", "2/3", 0.4677], ["V", "3c", 0.7712, 0, 0.4791], ["O", "2b", "1/3", "2/3", 0.7893], ["O", "3c", 0.1685, 0, 0.4097], ["O", "3c", 0.7512, 0, 0.7929], ["O", "6d", 0.1684, 0.7071, 0.3498]], "relaxed_in": "r²SCAN", "starting_structure": "a measured one from the Crystallography Open Database"}, "ground_state": {"method": "r²SCAN", "program": "dft", "energy_above_hull_meV_per_atom": 0, "magnetic_order": "none"}, "notes_on_the_results": {"notes": ["The bands are r²SCAN's, corrected by a fit to HSE06's own levels at 36 k-points. Near the edges the fit misses a point that is left out of it by about 4 meV, on average.", "The bands have a gap of 3.52 eV, against a gap of 2.45 eV in r²SCAN with spin–orbit coupling.", "Within 0.3 eV of their bottom, the conduction bands have minima at Γ (one valley) and at Γ (one valley, 0.03 eV higher).", "The values without an axis are for grains of all orientations side by side. It can conduct under 5% as well along c as it does at best, so the coefficient there is of little use."]}, "run_times": {"this_property": ["r²SCAN+SOC single point with band energies, 5 runs (22 atoms, 45 k-points): from 15 s (bands at 20 k-points) to 70 s (bands at 61 k-points) on 16 vCPUs, summing to 3.0 min.", "Gaussian-process model of a hybrid's correction to the bands, 3 runs: 1 to 2 s each on 4 vCPUs (AMD EPYC), summing to 5 s.", "HSE06+SOC single point with band energies, 4 runs (22 atoms, 16 k-points, light settings): from 2.3 min (bands at 6 k-points) to 4.2 min (bands at 9 k-points) on 32 vCPUs (Intel Xeon), summing to 13 min.", "BoltzTraP2, band interpolation and Boltzmann transport (22 atoms, 32 bands, 133 irreducible k-points): 5 s on 4 vCPUs (AMD EPYC).", "BoltzTraP2, band interpolation and search for valleys (22 atoms, 32 bands, 133 irreducible k-points): 2 s on 4 vCPUs (AMD EPYC).", "Together these used 7.8 vCPU-hours."]}}